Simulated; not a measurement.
{"formula": "Ba2RhAg", "space_group": "R3m", "property": "optical response and colour of a metal", "method": {"name": "r²SCAN+rVV10", "program": "dft", "known_error": "In our tests on 21 metals, its reflectance near 633 nm missed the measured one by 4 percentage points in the median, but by 19 to 28 in copper, TiN and AuAl₂, and in an earlier test by 38 in VN."}, "notes": ["The spectrum is that of independent particles, without local fields or spin–orbit coupling. The free electrons' damping isn't calculated, but taken as 0.1 eV. The transitions between bands are smeared by 0.1 eV, and their lifetimes, which would smooth peaks and dips, are left out.", "A reflectance is a flat surface's at normal incidence, and the colour is that of its mirror reflection in daylight. They and ε are means over polarisations. The film is free-standing and has that mean ε, and the sunlight is AM1.5G. The sphere is far smaller than the wavelength, and a value for a range is a mean over photon energy.", "r²SCAN+rVV10 puts the filled d bands of Ag too high, so any transitions from them begin too low, in a true metal by some tenths of an eV. Local fields would change ε most for light polarised perpendicular to its layers.", "The lowest plasmon is taken as the first energy at which ε₁ rises through zero with an ε₂ under 2, or under 5 if that zero is sharp. The strongest peak of energy loss can lie far higher. Over 8 eV ε₁ often grazes zero, so the plasmon can be many eV wide, and another zero could have counted. Its energy hasn't been tested against measurement."], "values": {"unscreened_plasma_energy_of_free_electrons_eV": 1.78, "least_unscreened_plasma_energy_over_polarisations_eV": 1.52, "polarisation_of_plasmon_and_onset": "along c", "lowest_plasmon_eV": 8.09, "interband_onset_eV": null, "reflectance_percent": {"450 nm": 49, "550 nm": 45, "633 nm": 42, "650 nm": 41}, "permittivity_at_633_nm": {"ε1": 2.7, "ε2": 13}, "interband_ε2": {"0.5 eV": 53, "0.75 eV": 34, "1 eV": 19, "1.25 eV": 12, "1.5 eV": 11, "2 eV": 13, "3 eV": 6.7, "5 eV": 2.6}, "colour_CIELAB": {"L*": 73, "a*": 0, "b*": -3, "C*": 3}, "sunlight_absorbed_by_an_opaque_piece_percent": 52, "daylight_through_a_10_nm_film_percent": 35, "width_of_hyperbolic_range_eV": 0.0, "absorption_of_a_small_sphere_in_water_um2_per_um3": {"400 to 700 nm": 24, "700 to 1350 nm": 9.8}, "mean_interband_ε2_from_800_to_2500_nm": 23}, "structure": {"cell": {"a": 4.605, "c": 24.864}, "sites": [["Ba", "3a", 0, 0, 0], ["Ba", "3a", 0, 0, 0.1619], ["Rh", "3a", 0, 0, 0.414], ["Ag", "3a", 0, 0, 0.7477]], "relaxed_in": "r²SCAN+rVV10", "starting_structure": "a calculated one from the Alexandria database"}, "ground_state": {"method": "r²SCAN+rVV10", "program": "dft", "energy_above_hull_meV_per_atom": 66, "magnetic_order": "none"}, "notes_on_the_results": {"notes": ["The free electrons' plasma energy is 1.78 eV (1.5 across c and 2.2 along c). The plasmon is given for light polarised along c, where the crystal conducts best. That polarisation's ε₁ first rises through zero at 1.32 eV, but with an ε₂ of 7.9 that is too damped to count as a plasmon. The lowest zero that is sharp, or has little loss, is the plasmon at 8.09 eV. By axis, the lowest plasmons are: 6.05 eV (a zero at 0.14 eV is too damped) across c and none under 8 eV (a zero at 1.32 eV is too damped) along c.", "Up to 8 eV, the mean ε₂ of the transitions between bands has local peaks of 54 at 0.4 eV and 3.2 at 5.5 eV. For light polarised along c, the ε₂ of the transitions between bands is already over 1 at 0.3 eV, the lowest energy that is looked at, so no onset is given. A clear window, in which it stays under 1 just above the plasmon, is looked for only where the plasmon lies under 5 eV.", "At 633 nm, depending on the polarisation, it reflects 45% across c and 38% along c, a contrast of 7 points.", "Between 0.5 and 5 eV, a small sphere of it in water absorbs with its most prominent peak at 3.90 eV, where its cross-section for each volume is 122 μm² per μm³ and ε is −3.0 + 2.5i for the polarisation that absorbs most. The sphere's plasmon needs ε₁ near −3.5 and a small ε₂.", "From 2.15 eV to 3.98 eV, ε₁ is negative for one polarisation and positive for another, and that is the widest of several such stretches. But to count as hyperbolic it has to be larger in size than ε₂ in both, and no such range is 0.05 eV wide. Within that stretch it comes nearest at 3.20 eV, where ε is −3.5 + 6.4i across c and 2.1 + 5.1i along c."]}, "run_times": {"this_property": ["r²SCAN+rVV10 single point with independent-particle optics (4 atoms, 400 k-points, 85 bands, k·p interpolation between the k-points): 72 s on 4 vCPUs (Intel Xeon)."]}}